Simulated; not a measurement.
{"formula": "RbSrI2Cl", "space_group": "P4/mmm", "property": "refractive index and optical absorption", "method": {"name": "r²SCAN with spin–orbit coupling, by independent particles, with the shift that would give HSE06's gap without the coupling, and without excitons, local fields or phonons", "program": "dft", "known_error": "In our tests it missed 15 measured gaps of compounds of Tl, Pb or Bi by 0.4 eV on average, mostly too low, and eight refractive indices were 4% too high."}, "notes": ["Each transition is smeared by 0.1 eV, which limits how well an onset is placed.", "The onsets rest on HSE06's gap, which is too narrow in such halides, and leave out excitons, which lower a real edge and so take back part of that error. In our tests on five, that gap lay from 1.5 eV under the measured edge of absorption to 0.3 above it.", "The remaining notes are on the crystal's structure and ground state.", "The gap of a halide in r²SCAN+rVV10 is typically 25 to 35% too narrow, by our tests.", "With spin–orbit coupling a gap in r²SCAN+rVV10 is usually too narrow, so it needn't be nearer the real one than the gap without."], "structure": {"cell": {"a": 6.407, "c": 5.533}, "sites": [["Rb", "1a", 0, 0, 0], ["Sr", "1d", 0.5, 0.5, 0.5], ["I", "2e", 0, 0.5, 0.5], ["Cl", "1c", 0.5, 0.5, 0]], "relaxed_in": "r²SCAN+rVV10", "starting_structure": "a calculated one from the Alexandria database"}, "values": {"refractive_index_at_long_wavelengths": 1.72, "electronic_permittivity": 2.95, "refractive_index_at_589_nm": 1.76, "refractive_index_at_589_nm_by_polarisation": {"across c": 1.77, "along c": 1.72}, "birefringence_at_long_wavelengths": 0.043, "birefringence_at_589_nm": 0.051, "abbe_number": 26, "onset_of_direct_absorption_at_1_per_μm_eV": 4.67, "onset_above_band_gap_eV": 0.25, "onset_of_direct_absorption_at_10_per_μm_eV": 5.36, "direct_absorption_at_589_nm_per_μm": 0, "efficiency_of_an_ideal_solar_cell_0.5_μm_thick_by_direct_absorption_percent": 0.0}, "ground_state": {"method": "r²SCAN+rVV10", "program": "dft", "energy_above_hull_meV_per_atom": 114, "magnetic_order": "none"}, "notes_on_the_results": {"notes": ["Every transition is moved up by 0.35 eV, which without the coupling would make the least direct gap 4.87 eV, as in HSE06. The coupling narrows r²SCAN's least direct gap by 0.31 eV, to 4.21 eV, which the shift makes 4.56 eV. It narrows r²SCAN's band gap by 0.16 eV, and the same change turns the 4.58 eV in HSE06 into 4.42 eV.", "Some polarisation reaches 1 per μm at 4.63 eV, and at 4.76 eV all of them do, a spread of 0.13 eV. By axis, it is first reached at 4.63 eV across c and 4.76 eV along c.", "Up to 12 eV, the mean ε₂, smoothed by 0.1 eV, has peaks of 5.1 at 7.1 eV and 2.5 at 10.0 eV.", "Without the coupling, by the same functional and shift, absorption would reach 1 per μm at 4.92 eV, which is 0.34 eV above its band gap of 4.58 eV; the spread between polarisations would be 0.18 eV; the index at 589 nm would be 1.75; the Abbe number would be 26.6; a film's efficiency would be 0.0%."]}, "run_times": {"this_property": ["r²SCAN single point, 2 runs (5 atoms): 5 s (36 k-points) and 9 s (160 k-points) on 4 vCPUs (Intel Xeon).", "r²SCAN single point with band energies, 2 runs (5 atoms, 36 k-points): 4 s (bands at 6 k-points) and 8 s (bands at 55 k-points) on 4 vCPUs (Intel Xeon).", "HSE06 single point with band energies (5 atoms, 36 k-points, bands at 4 k-points): 10 s on 16 vCPUs (Intel Xeon).", "r²SCAN+SOC single point with band energies (5 atoms, 36 k-points, with a search for the band edges over many further k-points): 10 s on 16 vCPUs (Intel Xeon).", "r²SCAN+SOC single point with independent-particle optics (5 atoms, 5×5×5 k-mesh, 25×25×25 k-mesh for the optics, 146 bands): 13 min on 16 vCPUs (Intel Xeon).", "r²SCAN single point with independent-particle optics (5 atoms, 5×5×5 k-mesh, 25×25×25 k-mesh for the optics, 73 bands): 54 s on 16 vCPUs (Intel Xeon).", "r²SCAN single point with independent-particle optics (5 atoms, 72 k-points, 36-point k-mesh for the optics, 73 bands, k·p interpolation between the k-points): 32 s on 4 vCPUs (Intel Xeon).", "Together these used 3.8 vCPU-hours."]}}